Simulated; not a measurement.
{"material": "amorphous SiO₂/largely crystalline HfO₂ with an oxide layer of 50% Lu and 50% V", "family": "dipole layers between amorphous silica and largely crystalline hafnia", "design": {"dopant": "V", "codopant": "Lu", "share": 50}, "added_cations_1e14_per_cm2": {"Lu": 3.63, "V": 3.63}, "method": "Learned potentials made this structure. NEP89 quenched the two films, and PET-MAD relaxed them, and then, with every mass set to 25 u, melted the middle of the stack at 5000 K, held it at 3200 K for 4.5 ps, cooled it to 1400 K in 9 ps and then to 100 K, and relaxed it. r²SCAN at 500 eV (PAW, Γ point, dipole correction) then relaxed it for up to 12 steps, towards 0.12 eV/Å. Atoms tagged 0 stayed where the potentials put them, and those tagged 2 moved as one body. The undoped stacks' and crystalline oxides' values were calculated beforehand in the DFT code, with the same PAW files. A threshold shift is the vacuum step of a blank, which is the same stack with a layer of HfO₂, less this stack's.", "check_against_measurements": "This method missed its check: for six elements, differences between mean shifts were 0.32 V off, where 0.25 was allowed and predicting no change gives 0.44. That supports a large change's direction, and not its size. The other quantities are unchecked. No measured shift was compared for Lu. No measured shift was compared for V.", "limits": "There is no silicon channel, gate metal or fixed charge, and the layer was put at the interface by hand. The potentials have no explicit long-range electrostatics. PET-MAD's energies favour large dipoles more than r²SCAN's do, so it probably exaggerates differences between layers. The slab's free faces can set its gap. The melt's height is fixed by an assumed volume for each oxide, which the added thickness mostly repeats.", "note": "This is one small glass. Its step scatters from glass to glass by 0.6 to 1.2 V, depending on the layer, so only the mean of many is a prediction. A state's shares are as the DFT code divides it among the atoms, and another division would give other shares.", "zero_of_the_shifts": "The blank only adds HfO₂ to HfO₂, which should shift nothing, yet its vacuum step lies 0.26 ± 0.05 V from that of the stack with no layer, for an unknown cause. So the zero of these shifts is unsure by about that much, and those from the blank were mostly more negative than the measured ones. This layer's mean shift is negative from the blank and positive from the stack with no layer, so the calculation doesn't show which way it moves a threshold.", "threshold_shift_of_all_cells_V": {"mean": -0.132, "standard_error": 0.076, "cells": 128, "mean_from_the_stack_with_no_layer": 0.132}, "r2SCAN": {"vacuum_step_hafnia_less_silica_eV": -2.572, "slab_gap_eV": 1.905, "highest_filled_state_shares": {"O": 0.95, "Si": 0.03, "Hf": 0.01, "V": 0.0, "Lu": 0.0}, "lowest_empty_state_shares": {"O": 0.27, "Si": 0.0, "Hf": 0.01, "V": 0.71, "Lu": 0.01}, "threshold_shift_V": 1.282, "largest_force_left_eV_per_angstrom": 0.096, "dopants": {"Lu": {"effective_coordination_number": 5.32, "oxygen_bond_angstrom": 2.221, "share_of_its_oxygens_on_Si": 0.29, "share_of_its_oxygens_on_Hf": 0.62}, "V": {"effective_coordination_number": 4.03, "oxygen_bond_angstrom": 1.744, "share_of_its_oxygens_on_Si": 0.31, "share_of_its_oxygens_on_Hf": 0.38}}, "Si_O_Si_bridges": 42, "oxygens_on_one_Si": 13, "O_O_bonds": 0}, "structure_from_the_learned_potentials": {"cell_angstrom": [10.5, 10.5, 30.0], "elements": "O Si O Si O O O Si Si Si Si O O O O O O O Si O O O O O O O O Si Si O O O Si Si Si Si O O O O O Si O Si Si O O Si O O O Si Si Si O O Si O O O O O O O O O O Si Si O O Si O O O Hf Hf O O O O Hf Hf O O Hf O O O Hf Hf O Hf O O O O O O Hf Hf Hf O Hf Hf O O O O O O O O O Hf Hf Hf O O O O Hf Hf O O O Hf O O Hf O Hf Hf O Hf O O O O Hf O O O O V O V O O O O Lu Lu V O O Lu V O O O O O O O O O Lu", "tags": "000111001000100001110011001000101100001100001110000111111100111110111110122111221122221221111121112222111211111111122221222222111121212122122222111111111111111111111111", "positions_angstrom": [[5.39, 8.342, 6.031], [2.246, 3.444, 6.114], [2.34, 6.485, 8.099], [2.521, 9.212, 11.617], [8.815, 4.781, 10.886], [5.492, 6.575, 12.796], [1.194, 2.421, 5.397], [0.856, 8.887, 6.613], [7.395, 4.287, 10.208], [4.861, 2.137, 6.729], [2.404, 6.354, 6.469], [0.125, 1.775, 7.722], [9.805, 9.372, 10.39], [1.341, 10.381, 6.175], [5.27, 7.155, 8.346], [6.27, 3.005, 6.741], [5.158, 4.375, 8.589], [4.089, 2.612, 10.683], [2.69, 1.851, 11.065], [9.434, 7.512, 17.786], [3.773, 2.955, 5.822], [7.704, 4.504, 8.625], [9.193, 0.084, 12.64], [1.651, 5.781, 13.747], [3.962, 6.274, 6.101], [1.108, 8.76, 8.21], [2.387, 8.219, 10.332], [6.443, 4.4, 7.594], [5.823, 9.786, 6.644], [7.312, 9.922, 6.055], [7.522, 0.109, 10.673], [1.628, 7.661, 5.874], [5.206, 5.065, 12.267], [6.165, 2.6, 14.046], [0.986, 2.712, 8.702], [5.941, 8.342, 9.202], [6.418, 5.698, 6.602], [5.719, 9.681, 8.273], [2.911, 0.262, 11.371], [9.353, 7.9, 12.592], [4.353, 1.982, 8.28], [0.433, 1.247, 6.218], [5.031, 0.62, 6.171], [8.786, 10.09, 6.608], [9.944, 9.255, 11.999], [5.446, 8.451, 10.76], [3.605, 8.66, 12.706], [1.553, 7.498, 9.112], [9.752, 8.802, 6.345], [9.444, 0.815, 5.756], [1.853, 4.984, 5.779], [2.117, 4.353, 12.769], [10.417, 5.058, 10.457], [4.807, 10.199, 17.239], [1.057, 9.161, 12.435], [2.112, 2.715, 12.272], [7.588, 0.256, 12.299], [6.596, 2.803, 10.065], [0.121, 3.906, 9.349], [8.699, 10.322, 8.223], [7.586, 8.262, 9.318], [6.182, 5.093, 10.959], [5.834, 3.963, 13.263], [0.375, 6.524, 9.806], [1.661, 1.808, 9.827], [2.088, 3.343, 7.713], [0.857, 4.782, 11.73], [8.384, 9.644, 9.64], [5.055, 2.924, 9.434], [7.288, 3.075, 15.189], [6.95, 1.579, 13.017], [5.295, 6.881, 6.744], [4.815, 2.068, 14.763], [7.782, 0.596, 24.599], [7.454, 9.346, 22.786], [4.785, 5.7, 20.383], [3.053, 2.176, 15.742], [3.326, 6.044, 19.006], [10.223, 0.601, 24.548], [4.925, 9.352, 22.589], [5.511, 8.301, 14.504], [7.492, 0.629, 18.649], [1.091, 4.096, 23.074], [2.531, 4.094, 24.601], [4.972, 7.6, 24.548], [8.928, 5.846, 24.174], [6.21, 4.167, 20.927], [7.782, 4.096, 24.603], [2.204, 2.346, 22.787], [5.074, 2.341, 20.529], [7.415, 4.196, 19.03], [0.694, 6.571, 16.148], [2.15, 5.248, 15.643], [3.698, 3.847, 20.286], [2.532, 0.595, 24.6], [0.491, 5.343, 18.676], [5.492, 7.62, 20.74], [6.025, 0.053, 16.259], [7.454, 2.347, 22.787], [3.676, 5.845, 24.176], [3.677, 9.344, 24.174], [6.341, 4.097, 23.076], [0.964, 4.17, 20.942], [10.414, 10.473, 16.422], [4.756, 9.525, 20.497], [2.204, 9.346, 22.786], [0.462, 7.529, 20.862], [10.031, 4.269, 15.901], [6.334, 2.409, 18.934], [8.063, 9.03, 19.48], [3.71, 0.946, 17.492], [8.957, 0.95, 19.966], [8.467, 10.353, 17.12], [0.579, 10.03, 18.32], [2.143, 4.285, 19.003], [1.09, 0.596, 23.075], [8.928, 2.346, 24.176], [10.223, 4.101, 24.545], [10.177, 2.353, 22.59], [3.02, 9.186, 19.684], [7.782, 7.596, 24.6], [1.092, 7.596, 23.073], [8.927, 9.346, 24.175], [2.532, 7.594, 24.599], [10.176, 9.355, 22.589], [10.175, 5.855, 22.589], [2.262, 0.426, 19.062], [2.618, 3.712, 17.061], [8.973, 3.87, 20.255], [10.129, 5.756, 20.414], [2.204, 5.844, 22.786], [10.332, 2.338, 20.459], [6.341, 7.596, 23.075], [0.94, 0.564, 20.908], [6.341, 0.595, 23.074], [5.874, 5.515, 18.723], [7.454, 5.845, 22.788], [10.223, 7.601, 24.545], [3.859, 6.001, 15.813], [3.677, 2.345, 24.176], [4.926, 2.352, 22.592], [4.972, 4.1, 24.547], [4.972, 0.597, 24.547], [4.925, 5.854, 22.591], [7.958, 7.573, 18.568], [5.636, 10.082, 18.702], [8.787, 2.999, 16.09], [6.87, 9.502, 13.052], [3.995, 8.86, 17.016], [3.667, 0.983, 20.417], [8.2, 6.298, 19.81], [4.658, 6.937, 17.394], [0.186, 7.427, 14.074], [9.522, 5.97, 16.514], [6.8, 7.786, 17.288], [1.285, 2.347, 19.028], [7.363, 9.126, 15.416], [5.336, 8.281, 12.827], [9.89, 9.102, 15.193], [1.612, 0.88, 15.796], [8.793, 6.65, 15.206], [6.183, 0.587, 20.984], [2.398, 3.626, 14.424], [9.544, 1.673, 15.502], [3.597, 4.892, 12.196], [8.452, 2.59, 17.739], [8.209, 5.202, 17.411], [10.133, 9.429, 20.299]]}, "structure_after_r2SCAN": {"cell_angstrom": [10.5, 10.5, 30.0], "elements": "O Si O Si O O O Si Si Si Si O O O O O O O Si O O O O O O O O Si Si O O O Si Si Si Si O O O O O Si O Si Si O O Si O O O Si Si Si O O Si O O O O O O O O O O Si Si O O Si O O O Hf Hf O O O O Hf Hf O O Hf O O O Hf Hf O Hf O O O O O O Hf Hf Hf O Hf Hf O O O O O O O O O Hf Hf Hf O O O O Hf Hf O O O Hf O O Hf O Hf Hf O Hf O O O O Hf O O O O V O V O O O O Lu Lu V O O Lu V O O O O O O O O O Lu", "tags": "000111001000100001110011001000101100001100001110000111111100111110111110122111221122221221111121112222111211111111122221222222111121212122122222111111111111111111111111", "positions_angstrom": [[5.39, 8.342, 6.031], [2.246, 3.444, 6.114], [2.34, 6.485, 8.099], [2.563, 9.202, 11.585], [8.826, 4.773, 10.884], [5.413, 6.588, 12.7], [1.194, 2.421, 5.397], [0.856, 8.887, 6.613], [7.413, 4.295, 10.196], [4.861, 2.137, 6.729], [2.404, 6.354, 6.469], [0.125, 1.775, 7.722], [9.822, 9.344, 10.34], [1.341, 10.381, 6.175], [5.27, 7.155, 8.346], [6.27, 3.005, 6.741], [5.158, 4.375, 8.589], [4.126, 2.552, 10.67], [2.711, 1.82, 11.004], [9.661, 7.53, 17.583], [3.773, 2.955, 5.822], [7.704, 4.504, 8.625], [9.217, 0.071, 12.583], [1.853, 5.788, 13.604], [3.962, 6.274, 6.101], [1.108, 8.76, 8.21], [2.43, 8.19, 10.321], [6.443, 4.4, 7.594], [5.823, 9.786, 6.644], [7.312, 9.922, 6.055], [7.554, 0.139, 10.588], [1.628, 7.661, 5.874], [5.225, 5.082, 12.145], [6.322, 2.672, 13.901], [0.986, 2.712, 8.702], [5.941, 8.342, 9.202], [6.418, 5.698, 6.602], [5.719, 9.681, 8.273], [2.944, 0.244, 11.342], [9.373, 7.889, 12.534], [4.353, 1.982, 8.28], [0.433, 1.247, 6.218], [5.031, 0.62, 6.171], [8.786, 10.09, 6.608], [9.955, 9.247, 11.94], [5.438, 8.468, 10.766], [3.616, 8.685, 12.729], [1.553, 7.498, 9.112], [9.752, 8.802, 6.345], [9.444, 0.815, 5.756], [1.853, 4.984, 5.779], [2.184, 4.335, 12.646], [10.413, 5.066, 10.442], [5.039, 10.193, 16.939], [1.078, 9.146, 12.36], [2.084, 2.706, 12.166], [7.628, 0.295, 12.195], [6.603, 2.822, 10.086], [0.121, 3.906, 9.349], [8.699, 10.322, 8.223], [7.579, 8.244, 9.332], [6.219, 5.172, 10.87], [5.912, 4.027, 13.151], [0.371, 6.537, 9.808], [1.679, 1.765, 9.778], [2.088, 3.343, 7.713], [0.853, 4.801, 11.716], [8.396, 9.621, 9.609], [5.072, 2.916, 9.424], [7.483, 3.157, 15.002], [7.075, 1.663, 12.864], [5.295, 6.881, 6.744], [5.004, 2.078, 14.613], [8.041, 0.585, 24.284], [7.713, 9.335, 22.47], [5.065, 5.696, 20.06], [3.235, 2.172, 15.529], [3.606, 6.033, 18.706], [10.482, 0.59, 24.233], [5.184, 9.341, 22.274], [5.68, 8.238, 14.426], [7.714, 0.629, 18.393], [1.351, 4.085, 22.759], [2.79, 4.084, 24.286], [5.232, 7.59, 24.232], [9.187, 5.835, 23.859], [6.481, 4.148, 20.616], [8.041, 4.085, 24.288], [2.464, 2.335, 22.472], [5.314, 2.325, 20.22], [7.673, 4.168, 18.755], [0.897, 6.644, 15.924], [2.307, 5.237, 15.487], [3.97, 3.85, 20.022], [2.791, 0.584, 24.285], [0.778, 5.352, 18.372], [5.783, 7.614, 20.424], [6.246, 0.044, 15.959], [7.713, 2.336, 22.472], [3.936, 5.834, 23.86], [3.936, 9.333, 23.859], [6.601, 4.086, 22.761], [1.229, 4.164, 20.635], [10.617, 10.488, 16.166], [5.008, 9.504, 20.184], [2.463, 9.335, 22.471], [0.735, 7.513, 20.56], [10.288, 4.312, 15.643], [6.562, 2.397, 18.616], [8.273, 9.026, 19.235], [3.948, 0.934, 17.228], [9.22, 0.937, 19.664], [8.677, 10.377, 16.859], [0.816, 10.014, 18.044], [2.409, 4.274, 18.762], [1.35, 0.585, 22.76], [9.187, 2.336, 23.861], [10.482, 4.09, 24.23], [10.436, 2.342, 22.275], [3.262, 9.162, 19.421], [8.042, 7.585, 24.285], [1.351, 7.585, 22.757], [9.186, 9.335, 23.86], [2.791, 7.584, 24.284], [10.435, 9.344, 22.274], [10.435, 5.844, 22.274], [2.512, 0.393, 18.759], [2.852, 3.689, 16.85], [9.252, 3.858, 19.953], [10.389, 5.753, 20.098], [2.463, 5.834, 22.471], [10.591, 2.314, 20.152], [6.601, 7.585, 22.76], [1.197, 0.539, 20.605], [6.6, 0.584, 22.759], [6.155, 5.518, 18.411], [7.714, 5.834, 22.473], [10.482, 7.59, 24.23], [4.036, 5.95, 15.564], [3.936, 2.334, 23.861], [5.186, 2.341, 22.277], [5.231, 4.089, 24.232], [5.232, 0.587, 24.232], [5.185, 5.844, 22.276], [8.166, 7.562, 18.338], [5.872, 10.065, 18.4], [9.028, 3.044, 15.829], [6.869, 9.566, 12.937], [4.206, 8.86, 16.753], [3.921, 0.963, 20.111], [8.446, 6.283, 19.573], [4.924, 6.933, 17.058], [0.392, 7.412, 13.854], [9.75, 6.003, 16.287], [7.045, 7.783, 17.032], [1.543, 2.326, 18.744], [7.592, 9.114, 15.143], [5.356, 8.291, 12.758], [10.124, 9.096, 14.978], [1.816, 0.859, 15.559], [8.97, 6.664, 15.009], [6.453, 0.585, 20.662], [2.53, 3.615, 14.262], [9.756, 1.71, 15.227], [3.641, 4.832, 11.996], [8.723, 2.608, 17.473], [8.473, 5.196, 17.177], [10.38, 9.403, 19.975]]}, "run_times": ["melt and quench of 2 cells with the learned potential PET-MAD, 64 runs (168 atoms): 2,407 to 5,410 s each on 4 vCPUs (AMD EPYC, Intel Xeon).", "r²SCAN relaxation, 128 runs (168 atoms): 108 to 1,601 s each on 16 vCPUs (AMD EPYC, Intel Xeon).", "HSE06 single point, 4 runs (168 atoms): 664 to 1,218 s each on 16 vCPUs (AMD EPYC, Intel Xeon)."]}